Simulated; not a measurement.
{"formula": "La4Ni2Hg3", "space_group": "P2/m", "property": "optical response and colour of a metal", "method": {"name": "r²SCAN", "program": "dft", "known_error": "In our tests on 21 metals, its reflectance near 633 nm missed the measured one by 4 percentage points in the median, but by 19 to 28 in copper, TiN and AuAl₂, and in an earlier test by 38 in VN."}, "notes": ["The spectrum is that of independent particles, without local fields or spin–orbit coupling. The free electrons' damping isn't calculated, but taken as 0.1 eV. The transitions between bands are smeared by 0.1 eV, and their lifetimes, which would smooth peaks and dips, are left out.", "A reflectance is a flat surface's at normal incidence, and the colour is that of its mirror reflection in daylight. They and ε are means over polarisations. The film is free-standing and has that mean ε, and the sunlight is AM1.5G. The sphere is far smaller than the wavelength, and a value for a range is a mean over photon energy.", "r²SCAN misplaces the f levels of La, so the transitions from or to them are unreliable.", "The lowest plasmon is taken as the first energy at which ε₁ rises through zero with an ε₂ under 2, or under 5 if that zero is sharp. The strongest peak of energy loss can lie far higher. Over 8 eV ε₁ often grazes zero, so the plasmon can be many eV wide, and another zero could have counted. Its energy hasn't been tested against measurement."], "values": {"unscreened_plasma_energy_of_free_electrons_eV": 3.41, "least_unscreened_plasma_energy_over_polarisations_eV": 2.91, "polarisation_of_plasmon_and_onset": "in the direction in which the crystal conducts best", "lowest_plasmon_eV": 12.07, "interband_onset_eV": null, "reflectance_percent": {"450 nm": 49, "550 nm": 57, "633 nm": 58, "650 nm": 58}, "permittivity_at_633_nm": {"ε1": -5.2, "ε2": 18}, "interband_ε2": {"0.5 eV": 80, "0.75 eV": 55, "1 eV": 41, "1.25 eV": 28, "1.5 eV": 20, "2 eV": 17, "3 eV": 10, "5 eV": 6.1}, "plasmonic_quality_−ε1/ε2_at_633_nm": 0.29, "colour_CIELAB": {"L*": 80, "a*": -1, "b*": 6, "C*": 7}, "sunlight_absorbed_by_an_opaque_piece_percent": 39, "daylight_through_a_10_nm_film_percent": 28, "width_of_hyperbolic_range_eV": 0.0, "absorption_of_a_small_sphere_in_water_um2_per_um3": {"400 to 700 nm": 21, "700 to 1350 nm": 5.6}, "mean_interband_ε2_from_800_to_2500_nm": 42}, "structure": {"cell": {"a": 7.651, "b": 3.804, "c": 8.256, "beta": 107.73}, "sites": [["La", "2m", 0.0871, 0, 0.717], ["La", "2m", 0.3942, 0, 0.1945], ["Ni", "2n", 0.3452, 0.5, 0.8974], ["Hg", "1b", 0, 0.5, 0], ["Hg", "2n", 0.2998, 0.5, 0.5071]], "relaxed_in": "r²SCAN", "starting_structure": "a guess, made by putting other elements into another crystal's structure, and relaxing or resizing it with learned potentials"}, "ground_state": {"method": "r²SCAN", "program": "dft", "energy_above_hull_meV_per_atom": 0, "magnetic_order": "none"}, "notes_on_the_results": {"notes": ["The free electrons' plasma energy is 3.41 eV (3.9 along b, 3.3 nearly perpendicular to the ab plane and 2.9 at 5° from a). The plasmon is given for light polarised in the direction in which the crystal conducts best. That polarisation's ε₁ first rises through zero at 3.55 eV, but with an ε₂ of 8.7 that is too damped to count as a plasmon. The lowest zero that is sharp, or has little loss, is the plasmon at 12.07 eV.", "For light polarised in the direction in which the crystal conducts best, the ε₂ of the transitions between bands is already over 1 at 0.3 eV, the lowest energy that is looked at, so no onset is given. A clear window, in which it stays under 1 just above the plasmon, is looked for only where the plasmon lies under 5 eV.", "At 633 nm, depending on the polarisation, the reflectance runs from 55 to 61%, a contrast of 6 points.", "The absorption of a small sphere of it in water has no strong, clear peak between 0.5 and 5 eV, but rises to 84 μm² per μm³ by 5 eV. The sphere's plasmon needs ε₁ near −3.5 and a small ε₂.", "From 3.55 eV to 3.80 eV, ε₁ is negative for one polarisation and positive for another. But to count as hyperbolic it has to be larger in size than ε₂ in both, and no such range is 0.05 eV wide. Within that stretch it comes nearest at 3.68 eV, where ε is −2.2 + 9.1i at 30° from a and 0.50 + 9.5i along b."]}, "run_times": {"this_property": ["r²SCAN single point with independent-particle optics (9 atoms, 280 k-points, 140-point k-mesh for the optics, 195 bands, k·p interpolation between the k-points): 3.8 min on 4 vCPUs (Intel Xeon)."]}}